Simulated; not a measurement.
{"formula": "TmAgSe2", "space_group": "P2_12_12_1", "property": "elastic stiffness", "method": {"name": "r²SCAN, from the stresses under strains of about 1% with the atoms relaxed, at 0 K", "program": "our DFT code", "known_error": "In our tests of r²SCAN on semiconductors and insulators without moments, the bulk modulus was typically 6% from the measured one (167 crystals), and the shear modulus 4%, mostly too high (57)."}, "notes": ["The constants are the independent ones, in Voigt's notation, with x along a and y in the plane of a and b.", "The first three moduli are a polycrystal's, as Hill's means of Reuss's and Voigt's bounds, and they give the sound speeds and the Debye temperature. The hydrostatic bulk modulus is a single crystal's, in the limit of zero pressure. The minimum conductivity is Cahill's estimate of what vibrations alone would carry in the same solid fully disordered, at high temperature, and isn't the crystal's.", "An elastically stable crystal can still have unstable vibrations.", "With 4f held in the core, any softening from those electrons' order or their response to a strain is left out. In our tests on 19 such crystals of trivalent lanthanides, eight of them elements, the bulk modulus was typically 4% from the measured one.", "The remaining notes are on the crystal's structure and ground state.", "Tm is calculated as trivalent, with its 4f electrons held in the core, so their moment and levels are left out. Its PAW file is pslibrary's, regenerated with an added f projector that was set by agreement with VASP.", "Tm's empty 4f level may really lie below the conduction band, and narrow the gap.", "r²SCAN puts Cu's and Ag's filled d levels too high, so such a compound's gap is typically 0.6 to 1.1 eV too narrow, and can close."], "structure": {"cell": {"a": 4.169, "b": 6.803, "c": 13.614}, "sites": [["Ag", "4a", 0.0122, 0.208, 0.3761], ["Tm", "4a", 0.2275, 0.7098, 0.3715], ["Se", "4a", 0.2271, 0.585, 0.7258], ["Se", "4a", 0.2324, 0.9846, 0.5276]], "relaxed_in": "r²SCAN", "starting_structure": "a calculated one from the Materials Project"}, "values": {"bulk_modulus_GPa": 60.1, "shear_modulus_GPa": 25.4, "young_modulus_GPa": 66.8, "poisson_ratio": 0.31, "elastically_stable": true, "elastic_constants_GPa": {"C11": 84.2, "C12": 39.9, "C13": 46.0, "C22": 86.0, "C23": 50.7, "C33": 103, "C44": 29.5, "C55": 29.8, "C66": 23.5}, "density_g_per_cm3": 7.48, "hydrostatic_bulk_modulus_GPa": 59.6, "bulk_modulus_bounds_GPa": [59.6, 60.7], "shear_modulus_bounds_GPa": [25.1, 25.7], "universal_anisotropy_index": 0.12, "bulk_over_shear_modulus": 2.37, "young_moduli_along_x_y_z_GPa": [58.8, 56.4, 65.4], "linear_compressibilities_along_x_y_z_per_TPa": [6.97, 6.35, 3.47], "longitudinal_sound_speed_km_per_s": 3.55, "transverse_sound_speed_km_per_s": 1.84, "mean_sound_speed_km_per_s": 2.06, "debye_temperature_K": 213, "minimum_lattice_thermal_conductivity_W_per_m_K": 0.48}, "measured": ["Measured: density 7.35 g/cm³ (orthorhombic, AgErSe2 type, X-ray density)."], "ground_state": {"method": "r²SCAN", "program": "our DFT code", "energy_above_hull_meV_per_atom": 5, "magnetic_order_without_4f_moments": "none"}, "notes_on_the_results": {"notes": ["The remaining notes are on the crystal's structure and ground state.", "The crystal lies 5 meV per atom above another structure of this formula, one built by analogy with a form of TmAgTe₂, in space group P-42_1m."]}, "run_times": {"this_property": ["Our DFT code, r²SCAN relaxation in a fixed cell for the elastic constants, 7 runs (16 atoms, 60 k-points): from 79 s (5 steps) to 6.8 min (4 steps) on 4 vCPUs, summing to 19 min."]}}